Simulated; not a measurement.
{"formula": "TlNpSnBr6", "space_group": "P-31c", "property": "band gap", "method": {"name": "HSE06, without phonons or spin–orbit coupling", "program": "dft", "known_error": "We have no test on such magnets, and in our tests on four magnetic dioxides of actinides HSE06 missed the measured gap by 0.3 eV on average."}, "notes": ["Spin–orbit coupling, which is left out, splits a partly filled f shell, and may change this gap markedly.", "The remaining notes are on the crystal's structure and ground state.", "A partly filled 5f shell has several states in r²SCAN, and a calculation can end in one that is up to 0.1 eV per atom above the lowest, with another gap and another ranking of the magnetic orders.", "The ground state's moments on neptunium are the spins alone, without the orbital moments that spin–orbit coupling brings. The real moments on neptunium, and their order, may be quite different, or they may vanish.", "r²SCAN puts the filled 5f levels of neptunium too high and the empty ones too low, so the real gap may be much wider than r²SCAN's, as it was by 1.5 to 2 eV in our tests of three dioxides.", "r²SCAN+rVV10 can choose the wrong magnetic order, or give one to a crystal that really has none."], "caution": "The crystal's structure or ground state is in some doubt; see the notes after the results.", "structure": {"cell": {"a": 7.564, "c": 13.632}, "sites": [["Tl", "2b", 0, 0, 0], ["Np", "2c", "1/3", "2/3", 0.25], ["Sn", "2d", "2/3", "1/3", 0.25], ["Br", "12i", 0.0074, 0.3716, 0.1265]], "relaxed_in": "r²SCAN+rVV10", "starting_structure": "a calculated one from the Alexandria database"}, "values": {"band_gap_eV": 3.34, "gap_type": "direct", "valence_top_at": "Γ", "conduction_bottom_at": "Γ", "least_direct_gap_eV": 3.34, "band_gap_with_spin_orbit_eV": null}, "ground_state": {"method": "r²SCAN+rVV10", "program": "dft", "energy_above_hull_meV_per_atom": 74, "band_gap_eV": 1.88, "band_gap_with_spin_orbit_eV": 1.8, "magnetic_order": "ferromagnetic", "kind_of_order_is_decided_in_this_method": false}, "notes_on_the_results": {"notes": ["Both edges belong to the majority spin.", "HSE06 with spin–orbit coupling isn't set up here for magnets. The change that the coupling makes in r²SCAN+rVV10 would leave a gap of 3.25 eV, but what it does to this partly filled shell there needn't hold in HSE06.", "The remaining notes are on the crystal's structure and ground state.", "The magnetic order is undecided, since the lowest states are too close to rank with confidence. The spins lie 7.6 Å or more apart and hardly couple, so they would be paramagnetic at all but the lowest temperatures."]}, "run_times": {"this_property": ["HSE06 single point with band energies (18 atoms, 12 k-points, bands at 2 k-points, spin-polarised): 13 min on 16 vCPUs (Intel Xeon).", "HSE06 single point with band energies (18 atoms, 12 k-points, bands at 2 k-points, spin-polarised): 3.3 min on 32 vCPUs (Intel Xeon).", "PBEsol+U single point, 3 runs (18 atoms, 2×2×2 k-mesh, spin-polarised): 25 s to 2.9 min each on 4 vCPUs (Intel Xeon), summing to 4.1 min.", "PBEsol+U search for the lowest filling of the orbitals (18 atoms, 2×2×2 k-mesh, spin-polarised, light settings): 3.8 min on 4 vCPUs (Intel Xeon).", "Together these used 5.7 vCPU-hours."]}}